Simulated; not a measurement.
{"formula": "K2Te", "space_group": "Fm-3m", "property": "surface energy and band edges", "of": {"face": "(1 1 0)", "termination": "K2Te, with K2Te at 2.87 Å beneath it as cut"}, "method": {"name": "r²SCAN+rVV10 on a slab, with HSE06 for the band edges that are marked so", "program": "dft", "known_error": "In our tests on ten faces, ionisation energies were on average 0.4 eV off in HSE06 and 0.8 in r²SCAN, and up to 1.1 and 1.7 too low (MgO), and seven faces' affinities 0.3 and 0.4 eV off on average, and up to 0.9 and 1.2; the surface energy is untested."}, "notes": ["The band edges are the crystal's own, and leave out the face's states in the gap.", "The cut breaks 8.6 K–Te (3.52 Å) bonds per nm², for the two new faces together.", "The slab is bare and stoichiometric. A learned potential (PET-OMat) chose its cut and starting positions, from which r²SCAN+rVV10 relaxed it, with its middle held. A reconstruction may have been missed.", "The remaining notes are on the crystal's structure and ground state.", "The gap in r²SCAN+rVV10 is typically 20 to 30% too narrow, by our tests.", "With spin–orbit coupling a gap in r²SCAN+rVV10 is usually too narrow, so it needn't be nearer the real one than the gap without."], "structure": {"cell": {"a": 8.12}, "sites": [["K", "8c", 0.25, 0.25, 0.25], ["Te", "4a", 0, 0, 0]], "relaxed_in": "r²SCAN+rVV10", "starting_structure": "a measured one from the Crystallography Open Database", "slab": {"atoms": 21, "thickness_A": 20.1, "surface_cell": {"a": 5.74, "b": 8.12, "gamma": 90.0}}}, "values": {"surface_energy_J_per_m2": 0.29, "ionisation_energy_eV": 4.45, "electron_affinity_eV": 1.91, "ionisation_energy_hse06_eV": 4.73, "electron_affinity_hse06_eV": 1.73, "gap_at_face_eV": 2.12, "filled_surface_states_above_valence_top_eV": 0.42, "tensile_surface_stress_averaged_over_directions_N_per_m": 0.0, "outer_atoms_move_out_from_slab_middle_A": {"Te": -0.11, "K": -0.04}}, "ground_state": {"method": "r²SCAN+rVV10", "program": "dft", "energy_above_hull_meV_per_atom": 0, "magnetic_order": "none"}, "notes_on_the_results": {"notes": ["The values leave out spin–orbit coupling, which takes the crystal's gap from 2.54 to 2.33 eV, and can move both band edges.", "Another cut of this face gives 0.27 J/m²."]}, "run_times": {"this_property": ["The learned potential PET-OMat, first guess at the structure, which DFT may not use (3 atoms): 9 s on 4 vCPUs (AMD EPYC).", "The learned potential PET-OMat, screening and relaxations of candidate slabs, 3 runs (at most 128 atoms): from 20 s (1 face) to 1.9 min (8 faces) on 16 vCPUs, summing to 2.9 min.", "r²SCAN+rVV10 relaxation in a fixed cell (9 atoms, 9 k-points, cell with vacuum, 3 steps): 12 s on 4 vCPUs (AMD EPYC).", "r²SCAN+rVV10 relaxation in a fixed cell, 7 runs (cell with vacuum): from 8 s (15 atoms, 9 k-points, 2 steps) to 27 s (33 atoms, 9 k-points, 4 steps) on 16 vCPUs (AMD EPYC), summing to 2.1 min.", "r²SCAN+rVV10 single point, 12 runs: from 7 s (3 atoms, 96 k-points) to 31 s (30 atoms, 3 k-points, cell with vacuum) on 4 vCPUs (AMD EPYC), summing to 3.2 min.", "r²SCAN+rVV10 single point, 4 runs (8 k-points, cell with vacuum): from 18 s (24 atoms) to 34 s (42 atoms) on 16 vCPUs (AMD EPYC), summing to 1.7 min.", "r²SCAN+rVV10 single point with band energies, 4 runs (cell with vacuum): from 8 s (15 atoms, 16 k-points, bands at 12 k-points) to 77 s (42 atoms, 8 k-points, bands at 18 k-points) on 16 vCPUs (AMD EPYC), summing to 2.8 min.", "r²SCAN+rVV10 single point with band energies (3 atoms, 4×4×4 k-mesh, bands at 1 k-point): 5 s on 4 vCPUs (AMD EPYC).", "HSE06 single point with band energies (3 atoms, 4×4×4 k-mesh, bands at 1 k-point): 6 s on 16 vCPUs (AMD EPYC).", "HSE06 single point, 4 runs (cell with vacuum): from 12 s (9 atoms, 9 k-points) to 53 s (30 atoms, 3 k-points) on 16 vCPUs (AMD EPYC), summing to 2.0 min.", "Together these used 3.3 vCPU-hours.", "These runs were for 4 cuts of its faces together."]}}